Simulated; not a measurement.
{"formula": "Ta2Si2O8(SO4)", "space_group": "Cc", "property": "electric field gradients and quadrupole couplings", "method": {"name": "r²SCAN", "program": "dft", "known_error": "In our tests on 74 crystals, 83 quadrupole couplings of various elements lay typically 10% from the measured ones, and within 25% four times in five, though small ones can be far off."}, "notes": ["The gradients are for atoms at rest. Vzz is the tensor's principal value of largest size. A coupling is the size of eQVzz/h, for the isotope's tabulated quadrupole moment Q (Stone, IAEA, INDC(NDS)-0833, 2021). A site's number counts its element's sites in the structure's order.", "Spin–orbit coupling is left out, which can move the gradients at and beside Ta. In our tests it moved some heavy elements' by next to nothing, and Bi's in Bi₂Se₃ by over half.", "The remaining notes are on the crystal's structure and ground state.", "In a wide-gap oxide of Ti, V, Nb, Ta, Mo or W, the gap in r²SCAN is typically 0 to 15% below the measured edge of absorption, by our tests.", "With spin–orbit coupling a gap in r²SCAN is usually too narrow, so it needn't be nearer the real one than the gap without."], "structure": {"cell": {"a": 15.295, "b": 8.789, "c": 9.108, "beta": 125.2}, "sites": [["Ta", "4a", 0, 0.2338, 0], ["Ta", "4a", 0.2235, 0.2521, 0.661], ["Si", "4a", 0.1112, 0.0331, 0.8299], ["Si", "4a", 0.2488, 0.3907, 0.3332], ["S", "4a", 0.4671, 0.1056, 0.8317], ["O", "4a", 0.0338, 0.1404, 0.8558], ["O", "4a", 0.0303, 0.0684, 0.1513], ["O", "4a", 0.0641, 0.3307, 0.4928], ["O", "4a", 0.137, 0.326, 0.1612], ["O", "4a", 0.1807, 0.0779, 0.4996], ["O", "4a", 0.183, 0.139, 0.795], ["O", "4a", 0.2527, 0.3625, 0.5123], ["O", "4a", 0.2539, 0.4286, 0.8042], ["O", "4a", 0.3489, 0.3037, 0.3547], ["O", "4a", 0.3766, 0.1807, 0.8228], ["O", "4a", 0.4591, 0.0581, 0.3514], ["O", "4a", 0.4605, 0.1338, 0.6683]], "relaxed_in": "r²SCAN", "starting_structure": "a calculated one from the Materials Project"}, "values": {"sites": {"Ta1": {"Vzz_1e21_V_per_m2": -43.0, "asymmetry": 0.33, "isotope": "181Ta", "quadrupole_coupling_size_MHz": 3295, "highest_NQR_line_MHz": 699}, "Ta2": {"Vzz_1e21_V_per_m2": 57.8, "asymmetry": 0.08, "isotope": "181Ta", "quadrupole_coupling_size_MHz": 4431, "highest_NQR_line_MHz": 949}, "Si1": {"Vzz_1e21_V_per_m2": -1.75, "asymmetry": 0.4}, "Si2": {"Vzz_1e21_V_per_m2": 0.7, "asymmetry": 0.44}, "S": {"Vzz_1e21_V_per_m2": -1.89, "asymmetry": 0.46, "isotope": "33S", "quadrupole_coupling_size_MHz": 3.17, "highest_NQR_line_MHz": 1.64}, "O1": {"Vzz_1e21_V_per_m2": 6.03, "asymmetry": 0.22, "Vzz_axis": "towards a neighbouring Si", "isotope": "17O", "quadrupole_coupling_size_MHz": 3.73, "highest_NQR_line_MHz": 1.11}, "O2": {"Vzz_1e21_V_per_m2": 5.84, "asymmetry": 0.21, "Vzz_axis": "towards a neighbouring Si", "isotope": "17O", "quadrupole_coupling_size_MHz": 3.62, "highest_NQR_line_MHz": 1.08}, "O3": {"Vzz_1e21_V_per_m2": 15.2, "asymmetry": 0.04, "Vzz_axis": "towards a neighbouring S", "isotope": "17O", "quadrupole_coupling_size_MHz": 9.42, "highest_NQR_line_MHz": 2.83}, "O4": {"Vzz_1e21_V_per_m2": 5.86, "asymmetry": 0.05, "Vzz_axis": "towards a neighbouring Si", "isotope": "17O", "quadrupole_coupling_size_MHz": 3.63, "highest_NQR_line_MHz": 1.09}, "O5": {"Vzz_1e21_V_per_m2": 5.86, "asymmetry": 0.58, "Vzz_axis": "towards a neighbouring Si", "isotope": "17O", "quadrupole_coupling_size_MHz": 3.62, "highest_NQR_line_MHz": 1.03}, "O6": {"Vzz_1e21_V_per_m2": 5.53, "asymmetry": 0.56, "Vzz_axis": "towards a neighbouring Si", "isotope": "17O", "quadrupole_coupling_size_MHz": 3.42, "highest_NQR_line_MHz": 0.973}, "O7": {"Vzz_1e21_V_per_m2": 5.22, "asymmetry": 0.61, "Vzz_axis": "towards a neighbouring Si", "isotope": "17O", "quadrupole_coupling_size_MHz": 3.23, "highest_NQR_line_MHz": 0.912}, "O8": {"Vzz_1e21_V_per_m2": 5.21, "asymmetry": 0.57, "Vzz_axis": "towards a neighbouring Si", "isotope": "17O", "quadrupole_coupling_size_MHz": 3.23, "highest_NQR_line_MHz": 0.917}, "O9": {"Vzz_1e21_V_per_m2": 5.8, "asymmetry": 0.16, "Vzz_axis": "towards a neighbouring Si", "isotope": "17O", "quadrupole_coupling_size_MHz": 3.59, "highest_NQR_line_MHz": 1.07}, "O10": {"Vzz_1e21_V_per_m2": 15.0, "asymmetry": 0.11, "Vzz_axis": "towards a neighbouring S", "isotope": "17O", "quadrupole_coupling_size_MHz": 9.28, "highest_NQR_line_MHz": 2.78}, "O11": {"Vzz_1e21_V_per_m2": 14.7, "asymmetry": 0.05, "Vzz_axis": "towards a neighbouring S", "isotope": "17O", "quadrupole_coupling_size_MHz": 9.1, "highest_NQR_line_MHz": 2.73}, "O12": {"Vzz_1e21_V_per_m2": 14.6, "asymmetry": 0.04, "Vzz_axis": "towards a neighbouring S", "isotope": "17O", "quadrupole_coupling_size_MHz": 9.01, "highest_NQR_line_MHz": 2.7}}}, "ground_state": {"method": "r²SCAN", "program": "dft", "energy_above_hull_meV_per_atom": 0, "magnetic_order": "none"}, "notes_on_the_results": {"notes": ["By Löwdin's projections, O10's p orbital along the axis of Vzz holds 1.44 electrons, and the two across it 1.78 each on average; O11's p orbital along the axis of Vzz holds 1.45 electrons, and the two across it 1.78 each on average; O3's p orbital along the axis of Vzz holds 1.44 electrons, and the two across it 1.79 each on average. These counts move charge from anions to cations, so they compare only between sites with like neighbours, and to about 0.03 electron. In our tests such counts followed large changes of a gradient, but not always those of about 10%."]}, "run_times": {"this_property": ["r²SCAN single point with electric field gradients (34 atoms, 72 k-points): 22 s on 16 vCPUs (AMD EPYC).", "r²SCAN single point (34 atoms, 72 k-points): 23 s on 16 vCPUs (AMD EPYC).", "Together these used 12 vCPU-minutes."]}}